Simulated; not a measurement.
{"formula": "NaMnInCl4", "space_group": "P2_1/m", "property": "electric field gradients and quadrupole couplings", "method": {"name": "r²SCAN+U+rVV10 (U = 1.7 eV on Mn)", "program": "dft", "known_error": "In our tests on 74 crystals, none a known magnet or with a U, 83 quadrupole couplings lay typically 10% from the measured ones, but small ones can be far off, and in four salts with nearly degenerate d orbitals Fe's Mössbauer splittings were mostly 1.6 to 3 times too large."}, "notes": ["The gradients are for atoms at rest. Vzz is the tensor's principal value of largest size. A coupling is the size of eQVzz/h, for the isotope's tabulated quadrupole moment Q (Stone, IAEA, INDC(NDS)-0833, 2021). A site's number counts its element's sites in the structure's order.", "Spin–orbit coupling is left out, which can move the gradients at and beside In. In our tests it moved some heavy elements' by next to nothing, and Bi's in Bi₂Se₃ by over half.", "The gradients are those of the magnetic state, whose order, uneven filling of the orbitals or slight distortion can give a site a gradient or an asymmetry that the structure's symmetry forbids. Where it makes a site's atoms differ, the largest is given. An NQR line leaves out the hyperfine field of that order, which would split it.", "The remaining notes are on the crystal's structure and ground state.", "In our tests on five chlorides and bromides, the gap in r²SCAN with a U was up to 1.5 eV too narrow.", "r²SCAN+U+rVV10 can choose the wrong magnetic order, or give one to a crystal that really has none."], "values": {"sites": {"Na": {"Vzz_1e21_V_per_m2": -0.47, "asymmetry": 0.59, "isotope": "23Na", "quadrupole_coupling_size_MHz": 1.18, "highest_NQR_line_MHz": 0.622}, "Mn": {"Vzz_1e21_V_per_m2": -1.93, "asymmetry": 0.56, "isotope": "55Mn", "quadrupole_coupling_size_MHz": 15.4, "highest_NQR_line_MHz": 4.38}, "In": {"Vzz_1e21_V_per_m2": -3.31, "asymmetry": 0.69, "isotope": "115In", "quadrupole_coupling_size_MHz": 61.8, "highest_NQR_line_MHz": 9.89}, "Cl1": {"Vzz_1e21_V_per_m2": 8.33, "asymmetry": 0.11, "Vzz_axis": "towards a neighbouring Mn", "isotope": "35Cl", "quadrupole_coupling_size_MHz": 16.5, "highest_NQR_line_MHz": 8.25}, "Cl2": {"Vzz_1e21_V_per_m2": 7.34, "asymmetry": 0.01, "Vzz_axis": "towards a neighbouring Mn", "isotope": "35Cl", "quadrupole_coupling_size_MHz": 14.5, "highest_NQR_line_MHz": 7.26}, "Cl3": {"Vzz_1e21_V_per_m2": 4.09, "asymmetry": 0.28, "Vzz_axis": "towards a neighbouring Mn", "isotope": "35Cl", "quadrupole_coupling_size_MHz": 8.07, "highest_NQR_line_MHz": 4.09}}}, "structure": {"cell": {"a": 6.75, "b": 6.928, "c": 8.423, "beta": 107.62}, "sites": [["Na", "2e", 0.2145, 0.25, 0.0572], ["Mn", "2e", 0.7622, 0.25, 0.1769], ["In", "2e", 0.2407, 0.25, 0.5594], ["Cl", "2e", 0.5282, 0.25, 0.9056], ["Cl", "2e", 0.5661, 0.25, 0.3644], ["Cl", "4f", -0.0046, 0.494, 0.7816]], "relaxed_in": "r²SCAN+U+rVV10 (U = 1.7 eV on Mn)", "starting_structure": "a calculated one from the Alexandria database"}, "ground_state": {"method": "r²SCAN+U+rVV10", "program": "dft", "energy_above_hull_meV_per_atom": 86, "magnetic_order": "antiferromagnetic"}, "notes_on_the_results": {"notes": ["By Löwdin's projections, Cl1's p orbital along the axis of Vzz holds 1.77 electrons, and the two across it 1.93 each on average; Cl2's p orbital along the axis of Vzz holds 1.78 electrons, and the two across it 1.91 each on average; Cl3's p orbital along the axis of Vzz holds 1.84 electrons, and the two across it 1.88 each on average. These counts move charge from anions to cations, so they compare only between sites with like neighbours, and to about 0.03 electron. In our tests an imbalance of under 0.2 electron followed the gradient poorly."]}, "run_times": {"this_property": ["r²SCAN+U+rVV10 single point with electric field gradients (28 atoms, 60 k-points, spin-polarised): 39 s on 16 vCPUs (AMD EPYC).", "r²SCAN+U+rVV10 single point (28 atoms, 60 k-points, spin-polarised): 2.6 min on 16 vCPUs (Intel Xeon).", "Together these used 52 vCPU-minutes."]}}